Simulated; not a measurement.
{"formula": "Rb2BeI4", "space_group": "P2_1/m", "property": "relaxed structure and formation energy", "method": {"name": "r²SCAN+rVV10", "program": "our DFT code"}, "notes": ["A learned potential took the relaxation's first steps, and DFT finished it. No distortion of lower symmetry was looked for, except any that an order of spins or orbitals brings, so the crystal may be unstable against one.", "The values with spin–orbit coupling rest on a further run, with no atom moved. All the others leave it out. In our tests on six compounds, our DFT code and VASP differed by 0.01 eV per atom on average in the coupling's effect on the formation energy.", "The hull is built from a list of measured and predicted phases of these elements, in the same method. Most of those were relaxed by a learned potential and then loosely by DFT, which in a few left the potential's cell as it was.", "A label such as Rb1 counts that element's sites, in the structure's order.", "The formation energy is relative to bcc Rb, hcp Be and solid I₂.", "Our list of phases has no other structure of this formula, so none was compared.", "The gap of a halide in r²SCAN+rVV10 is typically 25 to 35% too narrow, by our tests.", "With spin–orbit coupling a gap in r²SCAN+rVV10 is usually too narrow, so it needn't be nearer the real one than the gap without."], "values": {"formation_energy_eV_per_atom": -1.295, "energy_above_hull_meV_per_atom": 0, "cohesive_energy_eV_per_atom": 2.92, "band_gap_eV": 4.43, "gap_is_direct": false, "least_direct_gap_eV": 4.44, "density_g_per_cm3": 4.09, "volume_Å3_per_atom": 39.9, "magnetic_order": "none", "formation_energy_with_spin_orbit_eV_per_atom": -1.279, "band_gap_with_spin_orbit_eV": 4.2, "least_direct_gap_with_spin_orbit_eV": 4.2, "dimensions_of_bonding": 3, "is_polar": false, "nearest_neighbours_Å": {"Be–I": 2.41, "Rb–I": 3.56}, "neighbours": {"Rb1": "8 I at 3.71 to 3.99 Å", "Rb2": "9 I at 3.56 to 4.09 Å and 1 Be at 3.88 Å", "Be": "4 I (2 at 2.41, 1 at 2.42 and 1 at 2.47 Å) [BeI₄ tetrahedron]", "I1": "1 Be at 2.47 Å and 5 Rb at 3.68 to 4.09 Å", "I2": "1 Be at 2.42 Å and 4 Rb (1 at 3.56, 1 at 3.71 and 2 at 3.99 Å)", "I3": "1 Be at 2.41 Å and 4 Rb at 3.67 to 3.77 Å"}, "lowest_mixture_of_other_formulas": [{"formula": "RbI", "space_group": "Fm-3m", "share_of_atoms": 0.571, "formation_energy_eV_per_atom": -1.71, "structure_is_from": "the Materials Project"}, {"formula": "BeI2", "space_group": "I4_1/acd", "share_of_atoms": 0.429, "formation_energy_eV_per_atom": -0.65, "structure_is_from": "the Materials Project"}], "energy_above_that_mixture_meV_per_atom": -39}, "structure": {"cell": {"a": 7.393, "b": 7.854, "c": 10.218, "beta": 109.68}, "sites": [["Rb", "2e", 0.1761, 0.25, 0.4035], ["Rb", "2e", 0.307, 0.25, 0.9669], ["Be", "2e", 0.6817, 0.25, 0.7773], ["I", "2e", 0.8463, 0.25, 0.0311], ["I", "2e", 0.9073, 0.25, 0.6516], ["I", "4f", 0.4784, 0.0021, 0.7155]], "relaxed_in": "r²SCAN+rVV10", "before_relaxation": {"source": "a calculated one from the Open Quantum Materials Database", "space_group": "P2_1/m", "cell": {"a": 7.793, "b": 7.982, "c": 10.496, "beta": 108.66}, "sites": [["Rb", "2e", 0.2002, 0.25, 0.4158], ["Rb", "2e", 0.2963, 0.25, 0.9597], ["Be", "2e", 0.6962, 0.25, 0.7854], ["I", "2e", 0.851, 0.25, 0.0271], ["I", "2e", 0.9034, 0.25, 0.6537], ["I", "4f", 0.498, 0.0067, 0.7261]]}}, "notes_on_the_results": {"notes": ["The relaxed crystal is itself among the listed phases, one built by analogy with a form of Rb₂ZnI₄.", "No moments survive from a start with parallel spins.", "The band gap is indirect, from a point near k = (0.08, 0, −0.42) to Γ. At their nearest, the two edges' k-points lie 0.26 Å⁻¹ apart. The least direct gap lies at Γ. Here k is in the reciprocal axes of the conventional cell."], "on_the_method": {"known_error": "On compounds with a large volume per atom in our tests, it missed measured formation enthalpies by 0.06 eV per atom and volumes by 1.7% on average. Its competing phases and elements may have used any of our builds. Put on one zero, their energies agreed within 0.13 meV per atom in nine of ten, but about one magnetic run in fifty ended in another state."}}, "run_times": {"relaxation_and_ground_state": ["The learned potential PET-MAD, first guess at the structure, which DFT may not use (14 atoms): 12 s on 4 vCPUs (AMD EPYC).", "Our DFT code, r²SCAN+rVV10 single point (14 atoms, 3×3×3 k-mesh, spin-polarised): 11 s on 16 vCPUs (Intel Xeon).", "Our DFT code, r²SCAN+rVV10 single point (14 atoms, 12 k-points): 11 s on 4 vCPUs (Intel Xeon).", "Our DFT code, r²SCAN+rVV10 relaxation, 2 runs (14 atoms): 12 s (72 k-points, 2 steps) and 22 s (3×3×3 k-mesh, 6 steps) on 16 vCPUs (Intel Xeon).", "Our DFT code, r²SCAN+rVV10 single point with band energies, 2 runs (14 atoms, 3×3×3 k-mesh): 6 s (bands at 25 k-points) and 8 s (bands at 56 k-points) on 16 vCPUs (AMD EPYC).", "Our DFT code, r²SCAN+rVV10+SOC single point with band energies, 2 runs (14 atoms, 12 k-points): 23 s (bands at 13 k-points) and 37 s (with a search for the band edges over many further k-points) on 16 vCPUs (Intel Xeon).", "Together these used 33 vCPU-minutes."]}}